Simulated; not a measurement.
{"formula": "HfGeS", "space_group": "I4/mmm", "property": "plasma frequency and Fermi velocity", "method": {"name": "r²SCAN", "program": "The DFT code and BoltzTraP2 26.3.1", "known_error": "In our tests on 28 metals, its plasma frequencies missed the measured ones by 13% in the median and were mostly too high, most of all in the magnets Fe and FeSn, at 1.7 and 2.6 times the measured."}, "caution": "Some of these results are doubtful; see the notes after them.", "values": {"plasma_frequency_eV": null, "rms_fermi_velocity_1e5_m_per_s": null, "resistivity_times_mean_free_path_1e-16_ohm_m2": null}, "structure": {"cell": {"a": 3.625, "c": 15.905}, "sites": [["Hf", "4e", 0, 0, 0.1383], ["Ge", "4c", 0, 0.5, 0], ["S", "4e", 0, 0, 0.309]], "relaxed_in": "r²SCAN", "starting_structure": "a calculated one from the Alexandria database"}, "ground_state": {"method": "r²SCAN", "program": "dft", "energy_above_hull_meV_per_atom": 80, "magnetic_order": "none"}, "notes_on_the_results": {"notes": ["The sums over the Fermi surface are at 300 K, without spin–orbit coupling. The plasma frequency is Drude's, unscreened. All electrons are taken to have one mean free path λ, which isn't calculated. Correlations that make electrons heavier are left out. The figures below failed a check, so they are only a guide, and aren't given as values.", "The plasma frequency is 5.75 eV in the ab plane and 1.76 along c, with a root mean square of 4.81. The root-mean-square velocity is 7.37 × 10⁵ m/s. On their own k-mesh, these sums have 0.28 states per eV and atom at the Fermi level.", "The resistivity times λ is 14.3 × 10⁻¹⁶ Ω m² in the ab plane and 60.6 along c, with a harmonic mean of 19.2.", "These figures aren't settled: between the two densest k-meshes that were used, the lowest, the middle and the highest plasma frequency differ by 0.06, 0.38 and 0.38 eV, and their root mean square by 7%.", "A check of the slopes at some points suggests that the interpolation makes the plasma frequency about 5% too low.", "The remaining notes are on the crystal's structure and ground state.", "The crystal lies 80 meV per atom above another structure of this formula, a measured one (COD 1538439) in space group P4/nmm."]}, "run_times": {"this_property": ["r²SCAN single point with band energies, 7 runs (6 atoms, 512 k-points): from 17 s (bands at 72 k-points) to 40 s (bands at 320 k-points) on 4 vCPUs (Intel Xeon), summing to 3.0 min.", "r²SCAN single point with band energies, 8 runs (6 atoms, 512 k-points): from 5 s (bands at 456 k-points) to 31 s (bands at 2,409 k-points) on 16 vCPUs, summing to 2.5 min.", "BoltzTraP2, band interpolation and Boltzmann transport, 4 runs (6 atoms, 3 bands): from 6 s (72 irreducible k-points) to 12 s (1,183 irreducible k-points) on 4 vCPUs (AMD EPYC), summing to 33 s.", "BoltzTraP2, band interpolation and Boltzmann transport, 2 runs (6 atoms, 3 bands): 51 s (3,553 irreducible k-points) and 6.5 min (9,633 irreducible k-points) on 32 vCPUs (AMD EPYC).", "Together these used 4.8 vCPU-hours."]}}